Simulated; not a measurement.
{"formula": "CuAu6In", "space_group": "Amm2", "property": "plasma frequency and Fermi velocity", "method": {"name": "r²SCAN", "program": "The DFT code and BoltzTraP2 26.3.1", "known_error": "In our tests on 28 metals, its plasma frequencies missed the measured ones by 13% in the median and were mostly too high, most of all in the magnets Fe and FeSn, at 1.7 and 2.6 times the measured."}, "notes": ["BoltzTraP2 interpolated the bands from 612 irreducible k-points. The sums over the Fermi surface are at 300 K, without spin–orbit coupling. The plasma frequency is Drude's, unscreened. All electrons are taken to have one mean free path λ, which isn't calculated. Correlations that make electrons heavier are left out."], "structure": {"cell": {"a": 3.977, "b": 8.349, "c": 8.344}, "sites": [["Cu", "2a", 0, 0, 0], ["Au", "2a", 0, 0, 0.4831], ["Au", "2b", 0.5, 0, 0.2328], ["Au", "4d", 0, 0.2495, 0.7307], ["Au", "4e", 0.5, 0.2291, 0.978], ["In", "2b", 0.5, 0, 0.7295]], "relaxed_in": "r²SCAN", "starting_structure": "a calculated one from the Alexandria database"}, "values": {"plasma_frequency_eV": 7.07, "rms_fermi_velocity_1e5_m_per_s": 10.9, "resistivity_times_mean_free_path_1e-16_ohm_m2": 11.1, "lowest_plasma_frequency_eV": 6.86, "highest_plasma_frequency_eV": 7.24, "resistivity_times_mean_free_path_along_best_axis_1e-16_ohm_m2": 10.9, "resistivity_times_mean_free_path_along_worst_axis_1e-16_ohm_m2": 11.5}, "ground_state": {"method": "r²SCAN", "program": "dft", "energy_above_hull_meV_per_atom": 25, "magnetic_order": "none"}, "notes_on_the_results": {"notes": ["The plasma frequency is 7.24 eV along b, 7.11 along c and 6.86 along a, with a root mean square of 7.07. On their own k-mesh, these sums have 0.28 states per eV and atom at the Fermi level.", "The resistivity times λ is 10.9 × 10⁻¹⁶ Ω m² along b, 11.0 along c and 11.5 along a, with a harmonic mean of 11.1."]}, "run_times": {"this_property": ["r²SCAN single point with band energies (8 atoms, 320 k-points, bands at 97 k-points): 30 s on 4 vCPUs (AMD EPYC).", "r²SCAN single point with band energies, 4 runs (8 atoms, 320 k-points): from 16 s (bands at 246 k-points) to 24 s (bands at 320 k-points) on 16 vCPUs (AMD EPYC), summing to 84 s.", "BoltzTraP2, band interpolation and Boltzmann transport, 3 runs (8 atoms, 6 bands): from 12 s (97 irreducible k-points) to 15 s (612 irreducible k-points) on 4 vCPUs (AMD EPYC), summing to 40 s.", "Together these used 27 vCPU-minutes."]}}